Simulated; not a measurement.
{"formula": "Ca2VO4", "space_group": "P2_1/c", "property": "dielectric response", "method": {"name": "r²SCAN+U (U = 1 eV on V) finite displacements for the vibrations and the Born charges, by forces and Berry phases, and HSE06 perturbation theory for the electronic permittivity, at 0 K, in its magnetic order", "program": "dft", "known_error": "In our tests of this method on magnetic insulators in which HSE06 gave a value, most of them with a U, the electronic permittivity was typically 5% from the measured one (12 crystals, whose mean errors reached 10%), and the static one typically 7% (15, many measured at room temperature, whose mean errors reached 21%)."}, "notes": ["Perturbation theory here doesn't take r²SCAN with spin, so the electronic permittivity is HSE06's, on the same structure.", "The indices and the reflectance, at normal incidence, hold well below the gap and above the vibrations, and the polarisability is by Clausius and Mossotti's relation. A single permittivity is a mean over directions, and the single index and the reflectance follow from the mean electronic permittivity. The principal indices are listed lowest first, and the birefringence is their spread.", "Tensors have x along a and y in the plane of a and b, and a Born tensor is that of the atom at its site's listed position, with a row for each direction of the field. An element's sites are numbered in the structure's order.", "The listed frequencies are harmonic, at Γ and transverse, with each degenerate set given once, and a negative one is imaginary. Stability away from Γ wasn't calculated.", "The remaining notes are on the crystal's structure and ground state.", "r²SCAN+U can choose the wrong magnetic order, or give one to a crystal that really has none.", "A U can give moments to a compound with one d electron that really has none, as it does the metal SrVO₃, and VO₂, whose ions really pair."], "caution": "Some of these results are doubtful; see the notes after them.", "values": {"static_permittivity": null, "electronic_permittivity": 3.62, "ionic_permittivity": null, "refractive_index": 1.9, "principal_refractive_indices": [1.846, 1.91, 1.949], "birefringence": 0.103, "reflectance_below_the_gap": 0.097, "electronic_polarisability_Å3_per_formula_unit": 10.3, "static_permittivity_tensor": null, "electronic_permittivity_tensor": [[3.6, 0, 0.1], [0, 3.8, 0], [0.1, 0, 3.46]], "born_charges_e": [{"site": "Ca1", "mean": 2.64, "tensor": [[2.74, -0.13, -0.12], [0.29, 2.32, 0.1], [0.24, -0.35, 2.88]]}, {"site": "Ca2", "mean": 2.52, "tensor": [[2.39, 0.13, 0.22], [0.06, 3.0, 0.02], [-0.09, 0.14, 2.16]]}, {"site": "V", "mean": 3.52, "tensor": [[3.44, -0.26, 0.57], [-0.21, 4.33, 0.07], [0.42, 0.07, 2.78]]}, {"site": "O1", "mean": -2.16, "tensor": [[-2.82, -0.55, 0.23], [-0.71, -2.07, 0.11], [0.31, 0.14, -1.58]]}, {"site": "O2", "mean": -2.18, "tensor": [[-1.47, 0.23, -0.01], [0.41, -3.63, 0.75], [-0.01, 0.38, -1.43]]}, {"site": "O3", "mean": -2.14, "tensor": [[-1.7, 0.06, 0.18], [0.05, -2.32, -0.74], [0.07, -0.65, -2.41]]}, {"site": "O4", "mean": -2.2, "tensor": [[-2.58, 0.2, -1.08], [0.13, -1.63, 0.13], [-0.95, 0, -2.4]]}], "infrared_active_frequencies_cm-1": [-10, 8, 87, 97, 118, 146, 160, 183, 196, 197, 205, 207, 210, 225, 234, 248, 250, 265, 274, 283, 297, 302, 314, 320, 329, 339, 351, 373, 384, 408, 423, 611, 622, 660, 667, 726, 767, 817, 825], "permittivity_that_each_adds": null, "other_optical_frequencies_cm-1": [99, 110, 140, 144, 145, 145, 152, 158, 164, 188, 195, 209, 219, 222, 237, 248, 249, 256, 262, 273, 274, 281, 290, 294, 297, 325, 329, 351, 373, 376, 394, 394, 415, 418, 614, 637, 656, 676, 733, 765, 790, 802], "highest_polar_longitudinal_frequency_cm-1": 895}, "structure": {"cell": {"a": 5.655, "b": 6.878, "c": 10.428, "beta": 114.37}, "sites": [["Ca", "4e", 0.0054, 0.0079, 0.2102], ["Ca", "4e", 0.271, 0.6406, 0.0576], ["V", "4e", 0.3741, 0.2049, 0.0847], ["O", "4e", 0.1412, 0.1639, 0.6356], ["O", "4e", 0.2601, 0.5287, 0.5352], ["O", "4e", 0.2974, 0.15, 0.4254], ["O", "4e", 0.3053, 0.7412, 0.286]], "relaxed_in": "r²SCAN+U (U = 1 eV on V)", "starting_structure": "a guess, made by putting other elements into another crystal's structure, and relaxing or resizing it with learned potentials"}, "ground_state": {"method": "r²SCAN+U", "program": "dft", "energy_above_hull_meV_per_atom": 45, "magnetic_order": "antiferromagnetic"}, "notes_on_the_results": {"notes": ["The static permittivity is too unsure to count as a result. A polar vibration, at 10i cm⁻¹, is too near zero to tell whether the crystal would distort, since for such a vibration a real frequency under 32 cm⁻¹ can't be told from an imaginary one. From the electrons and the real vibrations alone, the static permittivity would be 20.2 along b, and from 11.1 to 1561 in the plane of a and c, with a mean of 531. That leaves out a polar vibration that came out imaginary or at zero, so a real crystal's value may be far higher for a field along that vibration's dipole.", "The lowest optical vibration's kinetic energy is 90% O, and the highest one's 84% O and 15% V.", "By site, the lowest vibration's kinetic energy is 81% O2.", "Where the gap without exact exchange is narrow or closed, as it is here, HSE06's electronic permittivity can be far off.", "The structure's symmetry forbids piezoelectricity.", "For comparison, the crystal was relaxed again and calculated wholly in PBEsol, with a U of 2.4 eV on V. Its volume there is 1.5% smaller. Its gap on the k-mesh is then 1.20 eV. That gives a mean electronic permittivity of 4.31 and no firm static one, with the lowest vibration at 10 cm⁻¹. That relaxation, and any run in PBEsol with phonons or Berry phases, count in this record's times, but not in its values.", "The remaining notes are on the crystal's structure and ground state.", "Another structure of this formula, one built by analogy with a form of Ca₂MnO₄, in space group I4_1/acd, lies 33 meV per atom below the crystal."]}, "run_times": {"this_property": ["r²SCAN+U finite-difference Γ-point phonons with their ground state, 2 runs (28 atoms, spin-polarised): 69 min (72 k-points) and 4.6 h (270 k-points) on 16 vCPUs (Intel Xeon).", "r²SCAN+U single point with Berry-phase polarisation, 43 runs (28 atoms, 168 k-points, spin-polarised): 44 s to 6.7 min each on 16 vCPUs, summing to 2.1 h.", "HSE06 single point (28 atoms, 24 k-points, spin-polarised): 17 min on 16 vCPUs (Intel Xeon).", "HSE06 DFPT permittivity and Born charges with their ground state (28 atoms, 24 k-points, further k-points of its own for the field's response, spin-polarised): 19 min on 32 vCPUs (Intel Xeon).", "PBEsol+U single point, 2 runs (28 atoms, 30 k-points, spin-polarised): 65 to 68 s each on 4 vCPUs (Intel Xeon).", "PBEsol+U single point (28 atoms, 112 k-points, spin-polarised): 1.7 min on 16 vCPUs (Intel Xeon).", "PBEsol+U search for the lowest filling of the orbitals (28 atoms, 12 k-points, spin-polarised, light settings): 3.5 min on 4 vCPUs (Intel Xeon).", "PBEsol+U relaxation (28 atoms, 30 k-points, spin-polarised, 7 steps): 39 s on 16 vCPUs (Intel Xeon).", "PBEsol+U single point with band energies, 2 runs (28 atoms, 112 k-points, spin-polarised): 80 s (bands at 38 k-points) and 2.1 min (bands at 76 k-points) on 16 vCPUs (Intel Xeon).", "PBEsol+U DFPT Γ-point phonons, permittivity and Born charges with their ground state (28 atoms, 72 k-points, further k-points of its own for the field's response, spin-polarised): 6.8 min on 16 vCPUs (AMD EPYC).", "Together these used 143 vCPU-hours."]}}